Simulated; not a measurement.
{"formula": "BaV4F12", "space_group": "I4/mmm", "property": "relaxed structure and formation energy", "method": {"name": "r²SCAN+U (U = 1 eV on V)", "program": "dft", "known_error": "On oxides and halides with a U in our tests, it missed measured formation enthalpies by 0.03 eV per atom and volumes by 1% on average. Its competing phases and elements may have used any of our builds. Put on one zero, their energies agreed within 0.13 meV per atom in nine of ten, but about one magnetic run in fifty ended in another state."}, "notes": ["A learned potential took the relaxation's first steps, and DFT finished it. No distortion of lower symmetry was looked for, except any that an order of spins or orbitals brings, so the crystal may be unstable against one.", "The hull is built from a list of measured and predicted phases of these elements, in the same method. Most of those were relaxed by a learned potential and then loosely by DFT, which in a few left the potential's cell as it was.", "The energies of the metals with a U, and of O₂, F₂ and Cl₂, each have a shift that is fitted to measured formation enthalpies.", "In our tests on fluorides of Cr and Co, the method favoured the metal's higher valence by about 0.2 eV per metal atom, which bears on the energy above the hull.", "A label such as F1 counts that element's sites, in the structure's order.", "The formation energy is relative to bcc Ba, V's fitted energy and F₂'s fitted energy.", "Our list of phases has no other structure of this formula, so none was compared.", "r²SCAN+U can choose the wrong magnetic order, or give one to a crystal that really has none.", "With a U, an order of the d orbitals can distort a crystal far more than it really does."], "caution": "Some of these results are doubtful; see the notes after them.", "values": {"formation_energy_eV_per_atom": -3.296, "energy_above_hull_meV_per_atom": 35, "band_gap_eV": 0.0, "states_at_fermi_level_per_eV_per_atom": 0.24, "unenhanced_sommerfeld_coefficient_mJ_per_K2_per_mol_of_atoms": 0.57, "density_g_per_cm3": 3.65, "volume_Å3_per_atom": 15.21, "magnetic_order": "antiferromagnetic", "kind_of_order_is_decided_in_this_method": true, "net_moment_μB_per_formula_unit": 0.0, "dimensions_of_bonding": 3, "is_polar": false, "nearest_neighbours_Å": {"V–F": 1.99, "Ba–F": 2.73}, "neighbours": {"Ba": "12 F (8 at 2.73 and 4 at 2.78 Å) [BaF₁₂ cuboctahedron]", "V": "6 F (2 at 1.99 and 4 at 2.02 Å) [VF₆ octahedron, angles 86 to 94°]", "F1": "2 V at 1.99 Å (176° apart) and 1 Ba at 2.78 Å", "F2": "2 V at 2.02 Å (174° apart) and 1 Ba at 2.73 Å"}, "shortest_distances_of_other_pairs_Å": {"Ba–V": 3.48, "V–V": 3.98}, "lowest_mixture_of_other_formulas": [{"formula": "BaV2F7", "space_group": "P2_1/c", "share_of_atoms": 0.588, "formation_energy_eV_per_atom": -3.487, "structure_is_by_analogy": true}, {"formula": "VF3", "space_group": "R-3c", "share_of_atoms": 0.235, "formation_energy_eV_per_atom": -3.192}, {"formula": "VF2", "space_group": "P4_2/mnm", "share_of_atoms": 0.176, "formation_energy_eV_per_atom": -2.998, "structure_is_from": "the Materials Project"}], "energy_above_that_mixture_meV_per_atom": 35}, "structure": {"cell": {"a": 8.061, "c": 7.958}, "sites": [["Ba", "2a", 0, 0, 0], ["V", "8f", 0.25, 0.25, 0.25], ["F", "8h", 0.2441, 0.2441, 0], ["F", "16n", 0, 0.2418, 0.2405]], "relaxed_in": "r²SCAN+U (U = 1 eV on V)", "before_relaxation": {"source": "a calculated one from the Alexandria database", "space_group": "Fmmm", "cell": {"a": 8.25, "b": 11.512, "c": 11.626}, "sites": [["Ba", "4a", 0, 0, 0], ["V", "8d", 0.25, 0, 0.25], ["V", "8e", 0.25, 0.25, 0], ["F", "8h", 0, 0.241, 0], ["F", "8i", 0, 0, 0.2322], ["F", "32p", 0.2439, 0.1255, 0.1162]]}}, "notes_on_the_results": {"notes": ["The states at the Fermi level are averaged over about 0.1 eV. Its bands overlap so little that this average may be what gives it most of them, so they and the Sommerfeld coefficient are only rough.", "The crystal's relaxation began in space group Fmmm with 17 atoms in the primitive cell, and ended within 0.03 Å of the higher symmetry of space group I4/mmm.", "Through its 12 F, Ba shares faces with 8 V. Through its 6 F, V shares faces with 2 Ba, and corners with 6 V (V–F–V 174 to 176°).", "Occupations of the d shells' natural orbitals, out of 1 for each spin, with U = 1 eV on V: V, majority 0.99 × 2, 0.56, 0.15, 0.14 and minority 0.13, 0.12, 0.06, 0.05 × 2.", "The electrons with a U may settle in several states, and this is the lowest that a search found in this cell. The orbitals with a U have less symmetry than the starting structure, and the atoms were free to follow.", "Any gap is under 0.05 eV, as the valence and conduction bands touch or nearly do.", "The crystal comes out as a metal with its U, which suits insulators: a U favours moments, and an order of charges or orbitals that would open a gap can be missed."]}, "run_times": {"relaxation_and_ground_state": ["The learned potential PET-OMat, first guess at the structure, which DFT may not use (17 atoms): 12 s on 4 vCPUs (AMD EPYC).", "r²SCAN+U single point, 5 runs (17 atoms): from 13 s to 78 s (both of those: 3×3×3 k-mesh, spin-polarised, light settings) on 4 vCPUs (AMD EPYC), summing to 2.3 min.", "r²SCAN+U single point, 5 runs (spin-polarised, light settings): from 13 s (17 atoms, 5×5×5 k-mesh) to 51 s (34 atoms, 48 k-points) on 16 vCPUs (AMD EPYC), summing to 2.6 min.", "r²SCAN+U search for the lowest filling of the orbitals, 2 runs (17 atoms, 16 k-points, spin-polarised, light settings): 52 s to 4.6 min each on 4 vCPUs (AMD EPYC).", "r²SCAN+U relaxation, 11 runs (spin-polarised): from 53 s (17 atoms, 72 k-points, 9 steps) to 13 min (34 atoms, 432 k-points, 8 steps) on 16 vCPUs (AMD EPYC), summing to 38 min.", "r²SCAN+U single point, 2 runs (17 atoms, spin-polarised, light settings): 53 s (96 k-points) and 58 s (5×5×5 k-mesh) on 4 vCPUs (AMD EPYC).", "r²SCAN+U single point, 4 runs (spin-polarised): from 31 s (34 atoms, 48 k-points, light settings) to 6.0 min (17 atoms, 192 k-points) on 16 vCPUs (AMD EPYC), summing to 11 min.", "r²SCAN+U single point, 2 runs (spin-polarised): 7.2 min (34 atoms, 432 k-points) and 11 min (17 atoms, 864 k-points) on 32 vCPUs (AMD EPYC).", "r²SCAN+U relaxation (17 atoms, 72 k-points, spin-polarised, 15 steps): 25 min on 16 vCPUs (AMD EPYC).", "r²SCAN+U relaxation, 4 runs (spin-polarised): from 8.1 min (17 atoms, 180 k-points, 4 steps) to 28 min (17 atoms, 864 k-points, 2 steps) on 32 vCPUs, summing to 77 min.", "r²SCAN+U single point with band energies, 3 runs (17 atoms, 864 k-points, spin-polarised): from 48 s (bands at 9 k-points) to 89 s (bands at 216 k-points) on 16 vCPUs (AMD EPYC), summing to 3.2 min.", "Together these used 73 vCPU-hours."]}}